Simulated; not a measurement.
{"material": "NiAl on AlGaN₂(0001)", "family": "contacts to nitride semiconductors", "design": {"semiconductor": "AlGaN2", "face": "(0001)", "contact": "NiAl"}, "name": "NiAl on AlGaN₂(0001)", "semiconductor": "AlGaN2", "semiconductor_face": "(0001)", "contact": "NiAl", "contact_structure": "CsCl type", "contact_space_group": "Pm-3m", "spin": "none, so any magnetic order is left out", "terminating_element": null, "segregated_element": null, "method": "Periodic cells of alternating semiconductor and contact, each with two interfaces and its own orientation of the contact, which takes the strain. The learned potential PET-MAD chose each cell's endings and arrangement. Our DFT code then relaxed all but the semiconductor's middle in r²SCAN (PAW, 480 eV). A barrier joins r²SCAN's Fermi level to the bulk's HSE06 band edges through the electrostatic potential in that middle, with spin–orbit coupling in the valence edge. It is the named face's, and the interface energy is the mean of that face's and the opposite one's. The interface energy is against the bulk semiconductor and the strained contact, whose strain energy is the learned potential's, at the chemical potentials given, which are in the middle of any range that is left free, and against the pure element for any added atoms. That with no reservoir has each cell at the potentials that favour it least, of those that the two crystals allow with the difference between the two mixed elements held as given. A relaxation has settled once its forces are under 0.12 eV/Å and the next step promises under 0.03 eV, or once they are under 0.35 eV/Å and two steps have gained under 0.03 eV.", "check_against_measurements": {"summary": "This method failed its comparison with measurements on such contacts. Against published electron barriers of 13 contacts on GaN and AlN, it was 1.16 eV off (root mean square), though studies of n-type and p-type layers differ by more than that among themselves. Within one study, the difference between two contacts was 1.00 eV off, which is worse than the 0.42 eV of predicting none. AlGaN₂, BN, most compounds and interface energies are unchecked. That comparison came before the search was made to favour stoichiometric faces, and a rerun of most of its cases was still worse than predicting none. The calculated gaps of GaN and AlN are 3.15 and 5.61 eV, against a measured 3.43 (Liu et al., MRS Proceedings) and 6.02 (Physical Review B 82, 075208, 2010). So these values are this method's, and aren't known to be a real contact's.", "properties": {}}, "notes": ["across this face the ordered alloy is a stack of pure planes, and each face is tried with only three of its four endings, so which parent compound's layer the contact meets, and a surplus of up to a plane, needn't be a preference", "on this polar face the barrier is rough, as the potential's slope in the semiconductor's middle is followed in a straight line to the face", "every interface is clean and at 0 K; the search lets the outer 3 to 4 Å of each crystal mix, which for a reactive metal can take up most or all of the contact, as that may be only 11 Å thick", "the search is short and can miss the lowest arrangement, and the barriers have no image lowering or band bending", "the k-mesh is shifted to leave out the zone's centre, so states at a band's very edge aren't sampled; a negative barrier means that the Fermi level lies in the band, and its size is rough", "VASP supplied the band edges' small steps from the k-mesh to the true extrema, and the spin–orbit shift", "the two mixed elements' chemical potentials differ as the energies of formation of AlN and GaN do, or as nearly as the contact allows", "in choosing the cells, any more or less N than a stoichiometric face has was priced at whichever end of the semiconductor's range of chemical potentials favours it least", "AlGaN₂ is an ordered crystal, which stands for the alloy with equal parts", "the search could add or remove outer atoms, so the element that meets the contact needn't be the one that usually ends this face"], "electron_barrier_eV": 2.11, "hole_barrier_eV": 2.07, "hse06_band_gap_eV": 4.18, "interface_energy_J_per_m2": 1.76, "interface_energy_with_no_reservoir_J_per_m2": 1.76, "values_are": "means over the cells", "cells_without_a_result": 0, "barrier_standard_error_eV": 0.14, "barrier_standard_error_is": "from the 0.27 eV by which such a contact's cells usually scatter", "chemical_potentials_against_the_elements_eV": {"Al": -1.35, "Ga": 0.0, "N": -1.59, "Ni": 0.0}, "cells": [{"contact_face": "(100)", "contact_strains_percent": [-3.9, -4.9], "area_angstrom2": 60.0, "formula": "Al67Ga35N63Ni40", "electron_barrier_eV": 2.38, "hole_barrier_eV": 1.81, "interface_energy_J_per_m2": 1.72, "rough_electron_barrier_at_the_opposite_face_eV": 1.09, "k_mesh": [6, 2, 1], "largest_force_eV_per_angstrom": 0.117, "relaxation_settled": true, "thickest_mixed_layer_angstrom": 0.0, "contact_atoms": 79, "contact_atoms_over_3.6_angstrom_from_the_semiconductors": 60, "structure_from_the_learned_potential": {"lattice_angstrom": [[0.0, 5.448, 0.0], [-11.009, -2.724, 0.0], [-3.388, 1.676, 38.681]], "species": ["Al", "Al", "Al", "Al", "Al", "Al", "Al", "Al", "Ni", "Ni", "Ni", "Ni", "Ni", "Ni", "Ni", "Ni", "Al", "Al", "Al", "Al", "Al", "Al", "Al", "N", "N", "N", "N", "N", "N", "N", "Ga", "Ga", "Ga", "Ga", "Ga", "Ga", "Ga", "N", "N", "N", "N", "N", "N", "N", "Al", "Al", "Al", "Al", "Al", "Al", "Al", "N", "N", "N", "N", "N", "N", "N", "Ga", "Ga", "Ga", "Ga", "Ga", "Ga", "Ga", "N", "N", "N", "N", "N", "N", "N", "Al", "Al", "Al", "Al", "Al", "Al", "Al", "N", "N", "N", "N", "N", "N", "N", "Ga", "Ga", "Ga", "Ga", "Ga", "Ga", "Ga", "N", "N", "N", "N", "N", "N", "N", "Al", "Al", "Al", "Al", "Al", "Al", "Al", "N", "N", "N", "N", "N", "N", "N", "Ga", "Ga", "Ga", "Ga", "Ga", "Ga", "Ga", "N", "N", "N", "N", "N", "N", "N", "Al", "Al", "Al", "Al", "Al", "Al", "Al", "N", "N", "N", "N", "N", "N", "N", "Ga", "Ga", "Ga", "Ga", "Ga", "Ga", "Ga", "Ni", "Ni", "Ni", "Ni", "Ni", "Ni", "Ni", "Ni", "Al", "Al", "Al", "Al", "Al", "Al", "Al", "Al", "Ni", "Ni", "Ni", "Ni", "Ni", "Ni", "Ni", "Ni", "Al", "Al", "Al", "Al", "Al", "Al", "Al", "Al", "Ni", "Ni", "Ni", "Ni", "Ni", "Ni", "Ni", "Ni", "Al", "Al", "Al", "Al", "Al", "Al", "Al", "Al", "Ni", "Ni", "Ni", "Ni", "Ni", "Ni", "Ni", "Ni"], "cartesian_positions_angstrom": [[-6.29, 0.032, -15.54], [-9.065, 0.032, -15.479], [-3.519, 0.033, -15.477], [-9.052, 2.753, -15.434], [-3.532, 2.754, -15.432], [-6.291, 2.752, -15.434], [-0.788, 2.756, -15.393], [-0.788, 0.032, -15.393], [-4.929, 4.17, -13.996], [-7.654, -1.278, -13.996], [-4.933, 1.334, -13.982], [-7.653, 1.333, -13.984], [-10.389, 1.387, -13.854], [-10.385, -1.324, -13.856], [-2.199, 4.123, -13.854], [-2.196, 1.389, -13.853], [-6.293, 0.001, -12.468], [-3.462, 0.036, -12.416], [-9.124, 0.035, -12.416], [-4.092, 2.765, -12.394], [-8.489, 2.764, -12.394], [-0.549, 0.042, -12.38], [-1.027, 2.767, -12.379], [-4.638, 2.732, -10.574], [-7.945, 2.732, -10.574], [-6.292, -0.006, -10.579], [-3.176, -0.001, -10.534], [-0.074, -0.002, -10.529], [-1.501, 2.722, -10.528], [-9.408, -0.002, -10.534], [-6.291, 1.842, -9.964], [-4.733, -0.912, -9.844], [-7.85, -0.912, -9.844], [-9.49, 1.804, -9.832], [-3.093, 1.804, -9.832], [-1.616, 4.522, -9.815], [-10.968, -0.926, -9.815], [-6.29, 1.826, -7.982], [-4.723, -0.907, -7.911], [-7.858, -0.907, -7.911], [-9.448, 1.813, -7.902], [-3.132, 1.814, -7.902], [-1.583, 4.535, -7.886], [-10.997, -0.913, -7.886], [-7.857, 2.721, -7.33], [-4.724, 2.721, -7.33], [-6.29, 0.016, -7.329], [-9.428, -0.002, -7.297], [-3.153, -0.002, -7.297], [-0.005, 5.444, -7.291], [-1.567, 2.72, -7.291], [-9.433, 0.0, -5.427], [-6.292, 0.008, -5.448], [-7.861, 2.723, -5.449], [-3.15, 0.0, -5.427], [-4.723, 2.723, -5.449], [-0.002, -0.001, -5.422], [-1.573, 2.723, -5.422], [-11.007, -0.907, -4.746], [-7.859, -0.909, -4.756], [-9.432, 1.818, -4.751], [-4.724, -0.909, -4.756], [-6.292, 1.818, -4.754], [-1.576, 4.541, -4.746], [-3.151, 1.818, -4.751], [-11.009, -0.908, -2.798], [-7.864, -0.908, -2.798], [-9.436, 1.816, -2.798], [-4.718, -0.908, -2.798], [-6.291, 1.816, -2.798], [-1.573, 4.54, -2.798], [-3.145, 1.816, -2.798], [-9.436, 0.0, -2.226], [-6.291, 0.0, -2.226], [-7.864, 2.724, -2.226], [-3.145, 0.0, -2.226], [-4.718, 2.724, -2.226], [0.0, 0.0, -2.226], [-1.573, 2.724, -2.226], [-9.436, 0.0, -0.334], [-6.291, 0.0, -0.334], [-7.864, 2.724, -0.334], [-3.145, 0.0, -0.334], [-4.718, 2.724, -0.334], [0.0, 0.0, -0.334], [-1.573, 2.724, -0.334], [-11.009, -0.908, 0.334], [-7.864, -0.908, 0.334], [-9.436, 1.816, 0.334], [-4.718, -0.908, 0.334], [-6.291, 1.816, 0.334], [-1.573, 4.54, 0.334], [-3.145, 1.816, 0.334], [-11.009, -0.908, 2.3], [-7.864, -0.908, 2.3], [-9.436, 1.816, 2.3], [-4.718, -0.908, 2.3], [-6.291, 1.816, 2.3], [-1.573, 4.54, 2.3], [-3.145, 1.816, 2.3], [-9.436, 0.0, 2.872], [-6.291, 0.0, 2.872], [-7.864, 2.724, 2.872], [-3.145, 0.0, 2.872], [-4.718, 2.724, 2.872], [0.0, 0.0, 2.872], [-1.573, 2.724, 2.872], [-9.437, 0.001, 4.771], [-6.291, 0.001, 4.769], [-7.865, 2.725, 4.768], [-3.147, 0.001, 4.768], [-4.72, 2.724, 4.77], [-0.002, 0.0, 4.767], [-1.575, 2.725, 4.771], [-11.01, -0.909, 5.427], [-7.863, -0.908, 5.427], [-9.438, 1.819, 5.425], [-4.718, -0.907, 5.426], [-6.294, 1.817, 5.427], [-1.574, 4.543, 5.425], [-3.148, 1.815, 5.427], [-1.571, 4.545, 7.395], [-9.44, 1.82, 7.395], [-4.713, -0.906, 7.397], [-6.297, 1.816, 7.398], [-7.859, -0.91, 7.399], [-3.15, 1.813, 7.399], [-11.008, -0.911, 7.4], [-1.576, 2.729, 7.943], [-9.432, 0.005, 7.945], [-4.726, 2.726, 7.953], [-6.284, 0.001, 7.956], [-7.87, 2.722, 7.962], [-3.141, -0.002, 7.964], [-0.002, 5.445, 7.966], [-1.58, 2.726, 9.838], [-9.433, 0.002, 9.841], [-4.732, 2.72, 9.855], [-6.282, -0.006, 9.862], [-7.878, 2.713, 9.877], [-3.14, -0.012, 9.882], [-0.005, 5.435, 9.889], [-11.011, -0.897, 10.509], [-3.159, 1.82, 10.53], [-7.855, -0.908, 10.54], [-6.308, 1.803, 10.578], [-4.708, -0.926, 10.59], [-9.448, 1.789, 10.609], [-1.571, 4.51, 10.613], [-0.038, 0.302, 12.528], [-2.837, 0.318, 12.567], [-8.267, 3.053, 12.583], [-5.564, 0.351, 12.637], [-5.553, 3.083, 12.648], [-0.044, 3.095, 12.644], [-2.823, 3.093, 12.652], [-8.286, 0.366, 12.653], [-1.422, 1.688, 13.994], [-9.682, -1.034, 14.007], [-4.173, 1.702, 14.063], [-1.424, 4.446, 14.075], [-6.935, -1.017, 14.08], [-9.678, 1.722, 14.079], [-6.926, 1.716, 14.1], [-4.18, 4.442, 14.103], [-0.047, 3.056, 15.596], [-2.78, 3.06, 15.612], [-0.047, 0.359, 15.621], [-8.325, 0.338, 15.619], [-2.782, 0.356, 15.629], [-8.322, 3.079, 15.634], [-5.551, 3.07, 15.637], [-5.555, 0.348, 15.639], [-1.414, 1.71, 17.148], [-4.169, 1.709, 17.137], [-6.939, 1.708, 17.14], [-9.69, 1.706, 17.144], [-1.414, 4.43, 17.135], [-4.166, 4.432, 17.132], [-6.936, -1.015, 17.144], [-9.688, -1.014, 17.157], [-2.797, 3.072, 18.658], [-5.549, 3.069, 18.65], [-8.305, 3.066, 18.676], [-0.051, 0.341, 18.684], [-2.798, 0.343, 18.659], [-5.55, 0.346, 18.65], [-8.306, 0.348, 18.675], [-0.051, 3.073, 18.683], [-1.441, 1.707, 20.195], [-4.178, 1.708, 20.184], [-6.913, 1.707, 20.196], [-9.678, 1.706, 20.206], [-1.438, 4.431, 20.205], [-4.175, 4.432, 20.184], [-6.91, -1.016, 20.188], [-9.679, -1.017, 20.197], [-2.828, 3.064, 21.74], [-5.526, 3.073, 21.738], [-8.281, 3.082, 21.712], [-0.066, 0.357, 21.712], [-2.828, 0.349, 21.738], [-5.527, 0.341, 21.738], [-8.281, 0.331, 21.715], [-0.067, 3.055, 21.716]]}, "structure_relaxed_in_r2scan": {"lattice_angstrom": [[0.0, 5.448, 0.0], [-11.009, -2.724, 0.0], [-3.392, 1.679, 38.679]], "species": ["Al", "Al", "Al", "Al", "Al", "Al", "Al", "Al", "Ni", "Ni", "Ni", "Ni", "Ni", "Ni", "Ni", "Ni", "Al", "Al", "Al", "Al", "Al", "Al", "Al", "N", "N", "N", "N", "N", "N", "N", "Ga", "Ga", "Ga", "Ga", "Ga", "Ga", "Ga", "N", "N", "N", "N", "N", "N", "N", "Al", "Al", "Al", "Al", "Al", "Al", "Al", "N", "N", "N", "N", "N", "N", "N", "Ga", "Ga", "Ga", "Ga", "Ga", "Ga", "Ga", "N", "N", "N", "N", "N", "N", "N", "Al", "Al", "Al", "Al", "Al", "Al", "Al", "N", "N", "N", "N", "N", "N", "N", "Ga", "Ga", "Ga", "Ga", "Ga", "Ga", "Ga", "N", "N", "N", "N", "N", "N", "N", "Al", "Al", "Al", "Al", "Al", "Al", "Al", "N", "N", "N", "N", "N", "N", "N", "Ga", "Ga", "Ga", "Ga", "Ga", "Ga", "Ga", "N", "N", "N", "N", "N", "N", "N", "Al", "Al", "Al", "Al", "Al", "Al", "Al", "N", "N", "N", "N", "N", "N", "N", "Ga", "Ga", "Ga", "Ga", "Ga", "Ga", "Ga", "Ni", "Ni", "Ni", "Ni", "Ni", "Ni", "Ni", "Ni", "Al", "Al", "Al", "Al", "Al", "Al", "Al", "Al", "Ni", "Ni", "Ni", "Ni", "Ni", "Ni", "Ni", "Ni", "Al", "Al", "Al", "Al", "Al", "Al", "Al", "Al", "Ni", "Ni", "Ni", "Ni", "Ni", "Ni", "Ni", "Ni", "Al", "Al", "Al", "Al", "Al", "Al", "Al", "Al", "Ni", "Ni", "Ni", "Ni", "Ni", "Ni", "Ni", "Ni"], "cartesian_positions_angstrom": [[-6.289, 0.032, -15.563], [-9.07, 0.034, -15.461], [-3.511, 0.035, -15.46], [-9.052, 2.751, -15.414], [-3.53, 2.754, -15.414], [-6.29, 2.75, -15.446], [-0.79, 2.758, -15.36], [-0.786, 0.032, -15.36], [-4.952, 4.182, -13.992], [-7.628, -1.269, -13.996], [-4.963, 1.322, -13.974], [-7.619, 1.318, -13.974], [-10.36, 1.392, -13.833], [-10.367, -1.324, -13.842], [-2.217, 4.125, -13.837], [-2.221, 1.394, -13.835], [-6.29, -0.016, -12.45], [-3.454, 0.035, -12.4], [-9.129, 0.03, -12.401], [-4.076, 2.764, -12.413], [-8.506, 2.761, -12.415], [-0.543, 0.04, -12.383], [-1.031, 2.762, -12.383], [-4.634, 2.731, -10.562], [-7.948, 2.731, -10.563], [-6.291, -0.012, -10.552], [-3.182, -0.0, -10.499], [-0.079, 0.001, -10.501], [-1.493, 2.725, -10.5], [-9.399, -0.002, -10.5], [-6.291, 1.841, -9.983], [-4.732, -0.917, -9.843], [-7.85, -0.918, -9.844], [-9.493, 1.805, -9.839], [-3.088, 1.806, -9.838], [-1.617, 4.523, -9.817], [-10.965, -0.926, -9.816], [-6.291, 1.826, -7.969], [-4.725, -0.908, -7.891], [-7.857, -0.908, -7.891], [-9.448, 1.815, -7.886], [-3.133, 1.816, -7.885], [-1.585, 4.536, -7.865], [-10.996, -0.912, -7.865], [-7.857, 2.72, -7.335], [-4.725, 2.72, -7.335], [-6.291, 0.016, -7.335], [-9.428, -0.001, -7.304], [-3.154, -0.001, -7.304], [-0.006, 5.444, -7.297], [-1.567, 2.721, -7.297], [-9.432, -0.0, -5.417], [-6.291, 0.008, -5.438], [-7.86, 2.722, -5.437], [-3.15, -0.0, -5.417], [-4.722, 2.722, -5.437], [-0.001, -0.002, -5.412], [-1.572, 2.722, -5.412], [-11.006, -0.908, -4.751], [-7.858, -0.909, -4.761], [-9.431, 1.817, -4.755], [-4.724, -0.909, -4.761], [-6.291, 1.817, -4.757], [-1.576, 4.54, -4.751], [-3.151, 1.817, -4.755], [-11.009, -0.908, -2.798], [-7.864, -0.908, -2.798], [-9.436, 1.816, -2.798], [-4.718, -0.908, -2.798], [-6.291, 1.816, -2.798], [-1.573, 4.54, -2.798], [-3.145, 1.816, -2.798], [-9.436, 0.0, -2.226], [-6.291, 0.0, -2.226], [-7.864, 2.724, -2.226], [-3.145, 0.0, -2.226], [-4.718, 2.724, -2.226], [0.0, 0.0, -2.226], [-1.573, 2.724, -2.226], [-9.436, 0.0, -0.334], [-6.291, 0.0, -0.334], [-7.864, 2.724, -0.334], [-3.145, 0.0, -0.334], [-4.718, 2.724, -0.334], [0.0, 0.0, -0.334], [-1.573, 2.724, -0.334], [-11.009, -0.908, 0.334], [-7.864, -0.908, 0.334], [-9.436, 1.816, 0.334], [-4.718, -0.908, 0.334], [-6.291, 1.816, 0.334], [-1.573, 4.54, 0.334], [-3.145, 1.816, 0.334], [-11.009, -0.908, 2.3], [-7.864, -0.908, 2.3], [-9.436, 1.816, 2.3], [-4.718, -0.908, 2.3], [-6.291, 1.816, 2.3], [-1.573, 4.54, 2.3], [-3.145, 1.816, 2.3], [-9.436, 0.0, 2.872], [-6.291, 0.0, 2.872], [-7.864, 2.724, 2.872], [-3.145, 0.0, 2.872], [-4.718, 2.724, 2.872], [0.0, 0.0, 2.872], [-1.573, 2.724, 2.872], [-9.436, 0.001, 4.762], [-6.291, 0.001, 4.759], [-7.866, 2.725, 4.758], [-3.146, 0.0, 4.757], [-4.721, 2.725, 4.76], [-0.001, 0.0, 4.756], [-1.574, 2.725, 4.761], [-11.01, -0.91, 5.433], [-7.862, -0.909, 5.434], [-9.438, 1.82, 5.434], [-4.717, -0.906, 5.435], [-6.295, 1.817, 5.435], [-1.574, 4.544, 5.434], [-3.149, 1.815, 5.434], [-1.574, 4.547, 7.386], [-9.442, 1.822, 7.386], [-4.716, -0.905, 7.387], [-6.3, 1.818, 7.388], [-7.861, -0.91, 7.388], [-3.152, 1.814, 7.387], [-11.012, -0.913, 7.387], [-1.578, 2.73, 7.957], [-9.436, 0.005, 7.958], [-4.727, 2.727, 7.97], [-6.287, 0.003, 7.975], [-7.871, 2.724, 7.985], [-3.145, -0.001, 7.987], [-0.004, 5.445, 7.989], [-1.577, 2.722, 9.828], [-9.438, -0.003, 9.83], [-4.725, 2.717, 9.85], [-6.29, -0.008, 9.859], [-7.871, 2.708, 9.88], [-3.146, -0.016, 9.883], [-0.005, 5.429, 9.891], [-11.012, -0.892, 10.542], [-3.15, 1.824, 10.562], [-7.866, -0.903, 10.571], [-6.295, 1.802, 10.607], [-4.719, -0.93, 10.618], [-9.444, 1.776, 10.634], [-1.576, 4.499, 10.638], [-0.043, 0.298, 12.502], [-2.824, 0.315, 12.549], [-8.289, 3.048, 12.564], [-5.561, 0.348, 12.632], [-5.558, 3.08, 12.641], [-0.039, 3.105, 12.646], [-2.81, 3.099, 12.652], [-8.295, 0.369, 12.656], [-1.417, 1.685, 13.999], [-9.688, -1.039, 14.014], [-4.168, 1.701, 14.051], [-1.421, 4.454, 14.069], [-6.943, -1.022, 14.068], [-9.681, 1.73, 14.078], [-6.93, 1.719, 14.087], [-4.18, 4.443, 14.085], [-0.05, 3.06, 15.586], [-2.785, 3.063, 15.592], [-0.052, 0.359, 15.633], [-8.322, 0.34, 15.603], [-2.785, 0.357, 15.625], [-8.324, 3.079, 15.636], [-5.553, 3.072, 15.616], [-5.552, 0.349, 15.617], [-1.422, 1.716, 17.14], [-4.173, 1.712, 17.124], [-6.935, 1.708, 17.127], [-9.689, 1.705, 17.136], [-1.422, 4.43, 17.128], [-4.172, 4.432, 17.12], [-6.933, -1.012, 17.132], [-9.687, -1.009, 17.147], [-2.801, 3.076, 18.651], [-5.549, 3.072, 18.642], [-8.304, 3.068, 18.653], [-0.053, 0.344, 18.658], [-2.804, 0.346, 18.645], [-5.552, 0.349, 18.642], [-8.307, 0.351, 18.66], [-0.054, 3.077, 18.668], [-1.443, 1.71, 20.191], [-4.18, 1.71, 20.18], [-6.915, 1.71, 20.194], [-9.681, 1.71, 20.204], [-1.441, 4.435, 20.201], [-4.178, 4.435, 20.182], [-6.914, -1.014, 20.185], [-9.682, -1.015, 20.197], [-2.84, 3.067, 21.746], [-5.521, 3.078, 21.74], [-8.27, 3.086, 21.722], [-0.086, 0.361, 21.722], [-2.838, 0.354, 21.742], [-5.518, 0.345, 21.744], [-8.268, 0.334, 21.728], [-0.085, 3.058, 21.732]]}}, {"contact_face": "(100)", "contact_strains_percent": [-0.3, -6.9], "area_angstrom2": 68.5, "formula": "Al75Ga32N72Ni36", "electron_barrier_eV": 1.75, "hole_barrier_eV": 2.44, "interface_energy_J_per_m2": 1.55, "rough_electron_barrier_at_the_opposite_face_eV": 1.04, "k_mesh": [4, 4, 1], "largest_force_eV_per_angstrom": 0.014, "relaxation_settled": true, "thickest_mixed_layer_angstrom": 0.0, "contact_atoms": 78, "contact_atoms_over_3.6_angstrom_from_the_semiconductors": 54, "structure_from_the_learned_potential": {"lattice_angstrom": [[-6.291, 0.0, 0.0], [3.145, -10.896, 0.0], [-2.271, 0.707, 35.408]], "species": ["Al", "Al", "Al", "Al", "Al", "Al", "Al", "Al", "Al", "Ni", "Ni", "Ni", "Ni", "Ni", "Ni", "Ni", "Ni", "Ni", "Al", "Al", "Al", "Al", "Al", "Al", "Al", "Al", "N", "N", "N", "N", "N", "N", "N", "N", "Ga", "Ga", "Ga", "Ga", "Ga", "Ga", "Ga", "Ga", "N", "N", "N", "N", "N", "N", "N", "N", "Al", "Al", "Al", "Al", "Al", "Al", "Al", "Al", "N", "N", "N", "N", "N", "N", "N", "N", "Ga", "Ga", "Ga", "Ga", "Ga", "Ga", "Ga", "Ga", "N", "N", "N", "N", "N", "N", "N", "N", "Al", "Al", "Al", "Al", "Al", "Al", "Al", "Al", "N", "N", "N", "N", "N", "N", "N", "N", "Ga", "Ga", "Ga", "Ga", "Ga", "Ga", "Ga", "Ga", "N", "N", "N", "N", "N", "N", "N", "N", "Al", "Al", "Al", "Al", "Al", "Al", "Al", "Al", "N", "N", "N", "N", "N", "N", "N", "N", "Ga", "Ga", "Ga", "Ga", "Ga", "Ga", "Ga", "Ga", "Al", "N", "N", "N", "N", "N", "N", "N", "Al", "Al", "Al", "Al", "N", "Al", "Al", "Al", "N", "N", "Al", "N", "N", "Al", "N", "N", "N", "Al", "Al", "Al", "N", "Al", "Al", "Al", "Ni", "Ni", "Ni", "Ni", "Ni", "Ni", "Ni", "Ni", "Ni", "Al", "Al", "Al", "Al", "Al", "Al", "Al", "Al", "Al", "Ni", "Ni", "Ni", "Ni", "Ni", "Ni", "Ni", "Ni", "Ni", "Al", "Al", "Al", "Al", "Al", "Al", "Al", "Al", "Al", "Ni", "Ni", "Ni", "Ni", "Ni", "Ni", "Ni", "Ni", "Ni"], "cartesian_positions_angstrom": [[-0.12, -10.789, -15.51], [-1.512, -8.324, -15.499], [-1.875, -2.306, -15.44], [-2.905, -5.902, -15.423], [0.943, -7.113, -15.417], [-5.717, -1.095, -15.431], [2.334, -9.554, -15.401], [-0.459, -4.7, -15.379], [-4.319, -3.499, -15.382], [0.352, -8.982, -14.011], [-1.969, -10.136, -14.005], [-1.396, -0.49, -13.974], [-3.379, -7.727, -13.96], [-0.969, -6.583, -13.883], [-3.805, -1.619, -13.871], [-2.392, -4.098, -13.853], [1.473, -5.342, -13.824], [0.034, -2.856, -13.826], [-1.607, -8.36, -12.458], [0.002, -10.737, -12.441], [-2.99, -5.826, -12.408], [-1.803, -2.388, -12.401], [1.197, -7.638, -12.391], [-5.994, -0.578, -12.392], [-0.343, -4.954, -12.378], [-4.46, -3.262, -12.38], [-6.235, -0.076, -10.576], [1.498, -8.098, -10.573], [-1.6, -8.196, -10.572], [0.031, -10.87, -10.549], [-4.665, -2.795, -10.533], [-0.059, -5.379, -10.532], [-3.132, -5.492, -10.535], [-1.588, -2.681, -10.528], [-3.196, -9.097, -9.951], [-4.65, -0.948, -9.848], [-0.022, -9.066, -9.845], [1.54, -6.296, -9.836], [-1.57, -6.386, -9.835], [-1.551, -0.879, -9.832], [-0.003, -3.578, -9.818], [-3.095, -3.674, -9.817], [-3.164, -9.086, -7.974], [-4.7, -0.919, -7.913], [-0.01, -9.08, -7.912], [1.562, -6.343, -7.904], [-1.573, -6.367, -7.901], [-1.568, -0.901, -7.9], [0.001, -3.619, -7.888], [-3.13, -3.644, -7.888], [1.568, -8.172, -7.329], [-3.136, -10.891, -7.327], [-1.591, -8.184, -7.324], [0.006, -10.892, -7.304], [-0.008, -5.444, -7.3], [-4.707, -2.728, -7.298], [-3.145, -5.456, -7.297], [-1.569, -2.716, -7.292], [-1.581, -8.177, -5.445], [-3.148, -5.45, -5.426], [-4.716, -2.723, -5.427], [1.571, -8.172, -5.448], [-0.005, -5.448, -5.428], [-1.573, -2.72, -5.423], [-3.144, 0.002, -5.432], [0.004, 0.004, -5.447], [-3.15, -9.08, -4.753], [1.57, -6.359, -4.752], [0.001, -3.631, -4.747], [-0.003, -9.076, -4.756], [-1.576, -6.361, -4.751], [-3.144, -3.632, -4.747], [-4.717, -0.905, -4.751], [-1.569, -0.902, -4.751], [-3.145, -9.08, -2.798], [1.573, -6.356, -2.798], [0.0, -3.632, -2.798], [0.0, -9.08, -2.798], [-1.573, -6.356, -2.798], [-3.145, -3.632, -2.798], [-4.718, -0.908, -2.798], [-1.573, -0.908, -2.798], [-1.573, -8.172, -2.226], [-3.145, -5.448, -2.226], [-4.718, -2.724, -2.226], [1.573, -8.172, -2.226], [0.0, -5.448, -2.226], [-1.573, -2.724, -2.226], [-3.145, 0.0, -2.226], [0.0, 0.0, -2.226], [-1.573, -8.172, -0.334], [-3.145, -5.448, -0.334], [-4.718, -2.724, -0.334], [1.573, -8.172, -0.334], [0.0, -5.448, -0.334], [-1.573, -2.724, -0.334], [-3.145, 0.0, -0.334], [0.0, 0.0, -0.334], [-3.145, -9.08, 0.334], [1.573, -6.356, 0.334], [0.0, -3.632, 0.334], [0.0, -9.08, 0.334], [-1.573, -6.356, 0.334], [-3.145, -3.632, 0.334], [-4.718, -0.908, 0.334], [-1.573, -0.908, 0.334], [-3.145, -9.08, 2.3], [1.573, -6.356, 2.3], [0.0, -3.632, 2.3], [0.0, -9.08, 2.3], [-1.573, -6.356, 2.3], [-3.145, -3.632, 2.3], [-4.718, -0.908, 2.3], [-1.573, -0.908, 2.3], [-1.573, -8.172, 2.872], [-3.145, -5.448, 2.872], [-4.718, -2.724, 2.872], [1.573, -8.172, 2.872], [0.0, -5.448, 2.872], [-1.573, -2.724, 2.872], [-3.145, 0.0, 2.872], [0.0, 0.0, 2.872], [-1.574, -8.171, 4.771], [-3.144, -5.448, 4.772], [-4.716, -2.724, 4.775], [1.571, -8.172, 4.78], [-0.002, -5.446, 4.778], [-1.576, -2.721, 4.774], [-3.15, 0.003, 4.771], [0.0, -0.001, 4.779], [-3.141, -9.079, 5.419], [1.576, -6.352, 5.418], [-0.002, -3.626, 5.415], [-0.006, -9.081, 5.419], [-1.575, -6.359, 5.419], [-3.144, -3.636, 5.421], [-4.715, -0.909, 5.422], [-1.58, -0.904, 5.417], [-6.296, -0.013, 7.927], [-1.574, -6.364, 7.404], [-0.012, -9.08, 7.401], [-0.003, -3.62, 7.395], [1.581, -6.349, 7.404], [-3.139, -3.644, 7.406], [-1.59, -0.898, 7.395], [-3.135, -9.082, 7.408], [-0.006, -5.441, 7.924], [-3.133, -5.454, 7.969], [1.567, -8.176, 7.918], [-1.58, -2.71, 7.946], [-4.71, -0.918, 7.411], [-4.709, -2.738, 7.948], [-1.57, -8.169, 7.977], [-0.008, -10.886, 7.975], [0.002, -5.433, 9.823], [1.572, -8.172, 9.816], [-3.171, -9.107, 10.388], [-1.575, -2.696, 9.859], [-3.12, -5.462, 9.926], [-4.736, -0.939, 10.436], [-1.57, -8.165, 9.939], [-4.696, -2.75, 9.878], [-0.016, -10.87, 9.927], [1.552, -6.361, 10.384], [-0.013, -3.616, 10.43], [-3.1, -3.637, 10.508], [3.144, -10.913, 9.83], [-1.566, -0.869, 10.514], [-1.504, -6.333, 10.552], [0.043, -9.029, 10.55], [-0.361, -10.76, 12.354], [-1.784, -8.25, 12.275], [-3.256, -5.692, 12.296], [-4.696, -3.319, 12.436], [-6.095, -1.013, 12.536], [1.955, -9.51, 12.526], [-2.183, -2.201, 12.533], [0.546, -7.025, 12.519], [-0.831, -4.556, 12.552], [-3.761, -7.604, 13.76], [0.044, -8.878, 13.878], [-2.356, -10.035, 13.818], [1.12, -5.191, 13.856], [-4.132, -1.562, 13.924], [-1.693, -0.382, 13.979], [-0.286, -2.789, 13.987], [-1.371, -6.442, 13.86], [-2.765, -4.009, 13.931], [-3.263, -5.86, 15.44], [-0.812, -4.647, 15.444], [-4.653, -3.412, 15.471], [-1.874, -8.241, 15.436], [0.593, -7.035, 15.406], [-0.484, -10.635, 15.482], [1.992, -9.406, 15.426], [-2.226, -2.194, 15.486], [-6.045, -0.937, 15.468], [1.105, -5.227, 16.954], [-2.737, -4.022, 16.949], [-0.291, -2.805, 16.939], [-3.788, -7.627, 16.975], [-1.336, -6.43, 16.958], [-2.392, -10.038, 16.977], [0.061, -8.827, 16.959], [-4.136, -1.584, 16.966], [-1.69, -0.359, 16.95], [-3.255, -5.785, 18.488], [-0.817, -4.594, 18.483], [-4.661, -3.405, 18.487], [-1.848, -8.222, 18.49], [0.575, -7.016, 18.492], [-0.454, -10.668, 18.482], [1.968, -9.46, 18.474], [-2.205, -2.21, 18.472], [-6.066, -1.014, 18.457]]}, "structure_relaxed_in_r2scan": {"lattice_angstrom": [[-6.291, 0.0, 0.0], [3.145, -10.896, 0.0], [-2.283, 0.712, 35.483]], "species": ["Al", "Al", "Al", "Al", "Al", "Al", "Al", "Al", "Al", "Ni", "Ni", "Ni", "Ni", "Ni", "Ni", "Ni", "Ni", "Ni", "Al", "Al", "Al", "Al", "Al", "Al", "Al", "Al", "N", "N", "N", "N", "N", "N", "N", "N", "Ga", "Ga", "Ga", "Ga", "Ga", "Ga", "Ga", "Ga", "N", "N", "N", "N", "N", "N", "N", "N", "Al", "Al", "Al", "Al", "Al", "Al", "Al", "Al", "N", "N", "N", "N", "N", "N", "N", "N", "Ga", "Ga", "Ga", "Ga", "Ga", "Ga", "Ga", "Ga", "N", "N", "N", "N", "N", "N", "N", "N", "Al", "Al", "Al", "Al", "Al", "Al", "Al", "Al", "N", "N", "N", "N", "N", "N", "N", "N", "Ga", "Ga", "Ga", "Ga", "Ga", "Ga", "Ga", "Ga", "N", "N", "N", "N", "N", "N", "N", "N", "Al", "Al", "Al", "Al", "Al", "Al", "Al", "Al", "N", "N", "N", "N", "N", "N", "N", "N", "Ga", "Ga", "Ga", "Ga", "Ga", "Ga", "Ga", "Ga", "Al", "N", "N", "N", "N", "N", "N", "N", "Al", "Al", "Al", "Al", "N", "Al", "Al", "Al", "N", "N", "Al", "N", "N", "Al", "N", "N", "N", "Al", "Al", "Al", "N", "Al", "Al", "Al", "Ni", "Ni", "Ni", "Ni", "Ni", "Ni", "Ni", "Ni", "Ni", "Al", "Al", "Al", "Al", "Al", "Al", "Al", "Al", "Al", "Ni", "Ni", "Ni", "Ni", "Ni", "Ni", "Ni", "Ni", "Ni", "Al", "Al", "Al", "Al", "Al", "Al", "Al", "Al", "Al", "Ni", "Ni", "Ni", "Ni", "Ni", "Ni", "Ni", "Ni", "Ni"], "cartesian_positions_angstrom": [[-0.121, -10.796, -15.523], [-1.507, -8.32, -15.513], [-1.878, -2.3, -15.409], [-2.898, -5.904, -15.392], [0.951, -7.125, -15.41], [-5.722, -1.088, -15.416], [2.335, -9.558, -15.424], [-0.455, -4.698, -15.344], [-4.324, -3.493, -15.34], [0.345, -9.003, -14.014], [-1.962, -10.114, -14.003], [-1.42, -0.449, -13.956], [-3.352, -7.771, -13.949], [-0.96, -6.608, -13.875], [-3.815, -1.583, -13.855], [-2.398, -4.091, -13.838], [1.478, -5.387, -13.811], [0.032, -2.817, -13.803], [-1.58, -8.349, -12.443], [-0.008, -10.739, -12.42], [-2.979, -5.821, -12.405], [-1.8, -2.388, -12.392], [1.203, -7.632, -12.411], [-5.99, -0.58, -12.406], [-0.336, -4.951, -12.391], [-4.451, -3.258, -12.388], [-6.23, -0.076, -10.558], [1.5, -8.096, -10.559], [-1.594, -8.2, -10.543], [0.033, -10.862, -10.518], [-4.659, -2.802, -10.508], [-0.064, -5.371, -10.51], [-3.127, -5.5, -10.506], [-1.593, -2.672, -10.495], [-3.196, -9.097, -9.965], [-4.645, -0.953, -9.855], [-0.018, -9.062, -9.844], [1.538, -6.291, -9.847], [-1.567, -6.386, -9.838], [-1.548, -0.875, -9.833], [-0.004, -3.573, -9.826], [-3.091, -3.68, -9.821], [-3.166, -9.086, -7.959], [-4.7, -0.92, -7.898], [-0.009, -9.079, -7.892], [1.56, -6.342, -7.891], [-1.573, -6.369, -7.883], [-1.567, -0.899, -7.882], [-0.0, -3.618, -7.872], [-3.129, -3.646, -7.869], [1.568, -8.17, -7.335], [-3.135, -10.89, -7.334], [-1.592, -8.184, -7.33], [0.006, -10.892, -7.31], [-0.009, -5.442, -7.307], [-4.707, -2.73, -7.305], [-3.146, -5.457, -7.304], [-1.569, -2.716, -7.298], [-1.581, -8.177, -5.434], [-3.147, -5.451, -5.417], [-4.714, -2.723, -5.417], [1.572, -8.172, -5.437], [-0.004, -5.446, -5.418], [-1.572, -2.719, -5.413], [-3.143, 0.003, -5.422], [0.006, 0.004, -5.436], [-3.149, -9.08, -4.758], [1.57, -6.358, -4.757], [0.001, -3.63, -4.754], [-0.002, -9.076, -4.762], [-1.575, -6.361, -4.758], [-3.143, -3.633, -4.753], [-4.716, -0.905, -4.757], [-1.568, -0.901, -4.758], [-3.145, -9.08, -2.798], [1.573, -6.356, -2.798], [0.0, -3.632, -2.798], [0.0, -9.08, -2.798], [-1.573, -6.356, -2.798], [-3.145, -3.632, -2.798], [-4.718, -0.908, -2.798], [-1.573, -0.908, -2.798], [-1.573, -8.172, -2.226], [-3.145, -5.448, -2.226], [-4.718, -2.724, -2.226], [1.573, -8.172, -2.226], [0.0, -5.448, -2.226], [-1.573, -2.724, -2.226], [-3.145, 0.0, -2.226], [0.0, 0.0, -2.226], [-1.573, -8.172, -0.334], [-3.145, -5.448, -0.334], [-4.718, -2.724, -0.334], [1.573, -8.172, -0.334], [0.0, -5.448, -0.334], [-1.573, -2.724, -0.334], [-3.145, 0.0, -0.334], [0.0, 0.0, -0.334], [-3.145, -9.08, 0.334], [1.573, -6.356, 0.334], [0.0, -3.632, 0.334], [0.0, -9.08, 0.334], [-1.573, -6.356, 0.334], [-3.145, -3.632, 0.334], [-4.718, -0.908, 0.334], [-1.573, -0.908, 0.334], [-3.145, -9.08, 2.3], [1.573, -6.356, 2.3], [0.0, -3.632, 2.3], [0.0, -9.08, 2.3], [-1.573, -6.356, 2.3], [-3.145, -3.632, 2.3], [-4.718, -0.908, 2.3], [-1.573, -0.908, 2.3], [-1.573, -8.172, 2.872], [-3.145, -5.448, 2.872], [-4.718, -2.724, 2.872], [1.573, -8.172, 2.872], [0.0, -5.448, 2.872], [-1.573, -2.724, 2.872], [-3.145, 0.0, 2.872], [0.0, 0.0, 2.872], [-1.572, -8.171, 4.76], [-3.142, -5.448, 4.761], [-4.715, -2.725, 4.763], [1.573, -8.173, 4.766], [-0.0, -5.448, 4.765], [-1.574, -2.722, 4.762], [-3.146, 0.002, 4.76], [0.002, -0.001, 4.765], [-3.14, -9.079, 5.43], [1.577, -6.353, 5.428], [0.0, -3.628, 5.428], [-0.004, -9.081, 5.432], [-1.574, -6.359, 5.433], [-3.143, -3.635, 5.433], [-4.713, -0.91, 5.433], [-1.576, -0.906, 5.429], [-6.29, -0.009, 7.954], [-1.573, -6.363, 7.393], [-0.007, -9.082, 7.391], [0.0, -3.626, 7.385], [1.58, -6.352, 7.386], [-3.139, -3.64, 7.394], [-1.58, -0.904, 7.386], [-3.136, -9.081, 7.39], [-0.001, -5.444, 7.952], [-3.136, -5.452, 7.986], [1.571, -8.175, 7.945], [-1.574, -2.716, 7.972], [-4.709, -0.915, 7.393], [-4.711, -2.733, 7.972], [-1.569, -8.171, 7.995], [-0.001, -10.89, 7.991], [0.011, -5.438, 9.83], [1.579, -8.168, 9.818], [-3.17, -9.104, 10.452], [-1.562, -2.708, 9.862], [-3.125, -5.449, 9.897], [-4.726, -0.924, 10.487], [-1.563, -8.165, 9.914], [-4.7, -2.732, 9.87], [0.004, -10.881, 9.9], [1.558, -6.367, 10.45], [-0.001, -3.627, 10.483], [-3.109, -3.629, 10.529], [3.152, -10.902, 9.832], [-1.555, -0.882, 10.534], [-1.519, -6.332, 10.553], [0.045, -9.044, 10.554], [-0.424, -10.686, 12.484], [-1.817, -8.246, 12.405], [-3.256, -5.782, 12.439], [-4.682, -3.359, 12.523], [-6.086, -0.971, 12.596], [1.95, -9.471, 12.604], [-2.219, -2.174, 12.594], [0.547, -7.037, 12.601], [-0.844, -4.593, 12.61], [-3.775, -7.608, 13.919], [0.035, -8.864, 13.99], [-2.377, -10.02, 13.947], [1.111, -5.198, 13.946], [-4.147, -1.562, 13.986], [-1.703, -0.37, 14.027], [-0.297, -2.786, 14.005], [-1.372, -6.45, 13.964], [-2.766, -4.012, 13.98], [-3.272, -5.828, 15.532], [-0.825, -4.625, 15.491], [-4.666, -3.406, 15.524], [-1.881, -8.229, 15.552], [0.577, -7.015, 15.484], [-0.488, -10.65, 15.555], [1.979, -9.418, 15.497], [-2.233, -2.197, 15.522], [-6.058, -0.957, 15.515], [1.09, -5.208, 17.045], [-2.744, -4.0, 17.039], [-0.305, -2.804, 17.02], [-3.804, -7.619, 17.055], [-1.343, -6.403, 17.05], [-2.402, -10.054, 17.052], [0.054, -8.827, 17.04], [-4.145, -1.591, 17.047], [-1.699, -0.371, 17.027], [-3.268, -5.764, 18.562], [-0.827, -4.576, 18.594], [-4.676, -3.394, 18.581], [-1.861, -8.218, 18.554], [0.562, -6.999, 18.578], [-0.46, -10.681, 18.553], [1.957, -9.463, 18.553], [-2.216, -2.205, 18.57], [-6.081, -1.024, 18.535]]}}, {"contact_face": "(110)", "contact_strains_percent": [3.6, -4.9], "area_angstrom2": 68.5, "formula": "Al73Ga40N72Ni43", "electron_barrier_eV": 2.15, "hole_barrier_eV": 2.03, "interface_energy_J_per_m2": 1.96, "rough_electron_barrier_at_the_opposite_face_eV": 1.57, "k_mesh": [6, 2, 1], "largest_force_eV_per_angstrom": 0.031, "relaxation_settled": true, "thickest_mixed_layer_angstrom": 0.2, "contact_atoms": 84, "contact_atoms_over_3.6_angstrom_from_the_semiconductors": 56, "structure_from_the_learned_potential": {"lattice_angstrom": [[0.0, 5.448, 0.0], [-12.582, 0.0, 0.0], [-5.754, -2.662, 37.783]], "species": ["Al", "Al", "Al", "Al", "Al", "Al", "Ni", "Ni", "Ni", "Ni", "Ni", "Ni", "Ni", "Ni", "Ni", "Ni", "Ni", "Ni", "Al", "Al", "Al", "Al", "Al", "Ni", "N", "N", "N", "N", "N", "N", "N", "N", "Ga", "Ga", "Ga", "Ga", "Ga", "Ga", "Ga", "Ga", "N", "N", "N", "N", "N", "N", "N", "N", "Al", "Al", "Al", "Al", "Al", "Al", "Al", "Al", "N", "N", "N", "N", "N", "N", "N", "N", "Ga", "Ga", "Ga", "Ga", "Ga", "Ga", "Ga", "Ga", "N", "N", "N", "N", "N", "N", "N", "N", "Al", "Al", "Al", "Al", "Al", "Al", "Al", "Al", "N", "N", "N", "N", "N", "N", "N", "N", "Ga", "Ga", "Ga", "Ga", "Ga", "Ga", "Ga", "Ga", "N", "N", "N", "N", "N", "N", "N", "N", "Al", "Al", "Al", "Al", "Al", "Al", "Al", "Al", "N", "N", "N", "N", "N", "N", "N", "N", "Ga", "Ga", "Ga", "Ga", "Ga", "Ga", "Ga", "Ga", "Al", "N", "N", "N", "N", "N", "N", "N", "N", "Al", "Al", "Al", "Al", "Al", "Al", "Al", "Al", "N", "N", "N", "N", "N", "N", "N", "Ga", "Ga", "Ga", "Ga", "Ga", "N", "Ga", "Ga", "Al", "Ni", "Al", "Al", "Al", "Ga", "Al", "Ni", "Ni", "Ni", "Ni", "Ni", "Ni", "Ni", "Ni", "Ni", "Ni", "Ni", "Al", "Al", "Al", "Al", "Al", "Al", "Ni", "Al", "Ni", "Al", "Ni", "Al", "Ni", "Al", "Ni", "Al", "Ni", "Al", "Ni", "Al", "Ni", "Al", "Ni", "Al", "Ni", "Al", "Ni", "Al", "Ni", "Al", "Ni", "Al", "Ni", "Al", "Ni", "Al", "Ni", "Al", "Ni", "Al", "Ni", "Al"], "cartesian_positions_angstrom": [[-1.587, 2.983, -14.583], [-9.949, 0.268, -14.572], [-5.81, 0.267, -14.564], [-9.952, 3.011, -14.475], [-5.803, 3.012, -14.463], [-1.586, 0.284, -14.445], [-7.878, 4.371, -14.464], [-7.878, 1.618, -14.436], [-12.053, 4.351, -14.358], [-12.068, 1.629, -14.36], [-3.704, 4.352, -14.351], [-3.689, 1.628, -14.355], [-9.973, 1.537, -12.656], [-5.775, 1.533, -12.647], [-1.582, 4.211, -12.642], [-9.966, 4.527, -12.558], [-5.779, 4.534, -12.543], [-1.578, 1.828, -12.505], [-7.873, 2.966, -12.391], [-11.865, 2.979, -12.325], [-12.223, 0.243, -12.326], [-3.88, 2.979, -12.324], [-3.517, 0.244, -12.321], [-7.882, 0.265, -12.296], [-6.304, 5.431, -10.67], [-9.418, 5.432, -10.676], [-1.573, 2.7, -10.584], [-11.092, 2.734, -10.559], [-4.637, 2.734, -10.554], [-7.865, 2.744, -10.502], [-3.178, 0.024, -10.457], [-12.55, 0.023, -10.459], [-6.264, 1.81, -9.93], [-9.465, 1.81, -9.932], [-1.572, 4.536, -9.883], [-10.97, 4.547, -9.843], [-4.755, 4.546, -9.836], [-7.862, 4.556, -9.854], [-3.11, 1.821, -9.768], [-0.036, 1.82, -9.769], [-9.447, 1.81, -7.957], [-6.28, 1.81, -7.956], [-1.572, 4.53, -7.915], [-10.993, 4.537, -7.9], [-4.733, 4.537, -7.895], [-7.863, 4.554, -7.912], [-3.139, 1.818, -7.85], [-0.006, 1.819, -7.851], [-7.864, 2.719, -7.362], [0.001, 5.436, -7.31], [-3.145, 5.437, -7.309], [-4.73, 2.721, -7.308], [-9.433, 0.009, -7.315], [-10.997, 2.722, -7.31], [-6.295, 0.009, -7.314], [-1.572, 2.733, -7.273], [-9.435, 0.005, -5.435], [-11.002, 2.724, -5.431], [-6.294, 5.453, -5.434], [-7.865, 2.723, -5.465], [-3.147, 5.443, -5.429], [-4.727, 2.724, -5.43], [0.0, -0.005, -5.43], [-1.574, 2.727, -5.405], [-11.006, 4.541, -4.754], [-12.576, 1.814, -4.752], [-7.864, 4.536, -4.762], [-9.43, 1.819, -4.756], [-4.723, 4.541, -4.754], [-6.299, 1.819, -4.755], [-1.573, 4.544, -4.744], [-3.152, 1.814, -4.752], [-11.009, 4.54, -2.798], [-12.582, 1.816, -2.798], [-7.864, 4.54, -2.798], [-9.436, 1.816, -2.798], [-4.718, 4.54, -2.798], [-6.291, 1.816, -2.798], [-1.573, 4.54, -2.798], [-3.145, 1.816, -2.798], [-9.436, 0.0, -2.226], [-11.009, 2.724, -2.226], [-6.291, 5.448, -2.226], [-7.864, 2.724, -2.226], [-3.145, 5.448, -2.226], [-4.718, 2.724, -2.226], [0.0, 0.0, -2.226], [-1.573, 2.724, -2.226], [-9.436, 0.0, -0.334], [-11.009, 2.724, -0.334], [-6.291, 5.448, -0.334], [-7.864, 2.724, -0.334], [-3.145, 5.448, -0.334], [-4.718, 2.724, -0.334], [0.0, 0.0, -0.334], [-1.573, 2.724, -0.334], [-11.009, 4.54, 0.334], [-12.582, 1.816, 0.334], [-7.864, 4.54, 0.334], [-9.436, 1.816, 0.334], [-4.718, 4.54, 0.334], [-6.291, 1.816, 0.334], [-1.573, 4.54, 0.334], [-3.145, 1.816, 0.334], [-11.009, 4.54, 2.3], [-12.582, 1.816, 2.3], [-7.864, 4.54, 2.3], [-9.436, 1.816, 2.3], [-4.718, 4.54, 2.3], [-6.291, 1.816, 2.3], [-1.573, 4.54, 2.3], [-3.145, 1.816, 2.3], [-9.436, 0.0, 2.872], [-11.009, 2.724, 2.872], [-6.291, 5.448, 2.872], [-7.864, 2.724, 2.872], [-3.145, 5.448, 2.872], [-4.718, 2.724, 2.872], [0.0, 0.0, 2.872], [-1.573, 2.724, 2.872], [-9.437, 0.002, 4.769], [-11.01, 2.725, 4.773], [-6.292, 5.448, 4.769], [-7.864, 2.725, 4.773], [-3.147, 5.449, 4.771], [-4.72, 2.723, 4.766], [-0.001, -0.0, 4.768], [-1.573, 2.724, 4.766], [-11.009, 4.544, 5.426], [-12.584, 1.815, 5.425], [-7.865, 4.544, 5.426], [-9.437, 1.816, 5.429], [-4.72, 4.538, 5.425], [-6.29, 1.815, 5.426], [-1.572, 4.538, 5.425], [-3.146, 1.82, 5.423], [-9.436, 5.44, 7.973], [-3.146, 1.824, 7.391], [-6.29, 1.815, 7.397], [-0.001, 1.815, 7.397], [-11.006, 4.547, 7.399], [-7.865, 4.546, 7.399], [-1.571, 4.535, 7.396], [-4.721, 4.535, 7.396], [-9.436, 1.813, 7.41], [-3.146, 0.008, 7.934], [-1.572, 2.718, 7.967], [-4.719, 2.718, 7.968], [-0.003, -0.0, 7.959], [-6.288, -0.0, 7.962], [-11.016, 2.734, 7.944], [-7.856, 2.733, 7.945], [-9.438, 1.835, 10.362], [-3.148, 0.021, 9.822], [-10.978, 2.731, 9.847], [-7.899, 2.73, 9.848], [-12.598, -0.008, 9.864], [-6.279, -0.008, 9.868], [-1.559, 2.705, 9.881], [-4.737, 2.705, 9.882], [-4.68, 4.533, 10.499], [-1.615, 4.533, 10.496], [-12.539, 1.81, 10.555], [-6.339, 1.81, 10.558], [-3.148, 1.813, 10.615], [-9.439, 0.03, 9.907], [-7.846, 4.544, 10.596], [-11.034, 4.545, 10.596], [-9.436, 0.317, 13.001], [-3.147, 4.425, 12.851], [-5.239, 3.063, 12.994], [-1.054, 3.063, 12.986], [-1.042, 0.347, 13.009], [-9.437, 3.052, 12.994], [-5.251, 0.348, 13.017], [-11.568, 1.689, 12.941], [-7.306, 1.692, 12.946], [-3.147, 1.708, 13.062], [-7.378, 4.426, 13.037], [-11.496, 4.427, 13.034], [-9.437, 1.689, 15.104], [-9.436, 4.417, 15.115], [-5.266, 4.421, 15.092], [-1.025, 4.42, 15.078], [-1.072, 1.702, 15.083], [-5.218, 1.702, 15.098], [-3.146, 3.082, 15.038], [-3.146, 0.321, 15.041], [-11.533, 0.343, 15.054], [-7.339, 0.343, 15.057], [-11.534, 3.05, 15.058], [-7.337, 3.05, 15.064], [-3.145, 4.422, 17.102], [-5.242, 0.335, 17.151], [-11.526, 4.42, 17.127], [-1.048, 0.335, 17.128], [-7.345, 4.421, 17.132], [-9.435, 0.334, 17.158], [-3.146, 1.699, 17.121], [-5.241, 3.06, 17.153], [-11.537, 1.696, 17.12], [-1.048, 3.06, 17.135], [-7.333, 1.694, 17.124], [-9.435, 3.055, 17.159], [-1.048, 4.425, 19.193], [-3.145, 0.334, 19.167], [-9.439, 4.419, 19.23], [-11.533, 0.335, 19.177], [-5.241, 4.42, 19.226], [-7.339, 0.334, 19.191], [-1.049, 1.692, 19.191], [-3.145, 3.06, 19.174], [-9.44, 1.696, 19.234], [-11.534, 3.058, 19.183], [-5.239, 1.697, 19.225], [-7.339, 3.057, 19.179], [-11.532, 4.429, 21.225], [-1.048, 0.333, 21.284], [-7.339, 4.405, 21.227], [-9.441, 0.332, 21.304], [-3.146, 4.429, 21.215], [-5.237, 0.333, 21.298], [-11.53, 1.688, 21.227], [-1.048, 3.059, 21.241], [-7.338, 1.706, 21.225], [-9.431, 3.056, 21.31], [-3.148, 1.689, 21.217], [-5.247, 3.057, 21.305]]}, "structure_relaxed_in_r2scan": {"lattice_angstrom": [[0.0, 5.448, 0.0], [-12.582, 0.0, 0.0], [-5.748, -2.654, 37.786]], "species": ["Al", "Al", "Al", "Al", "Al", "Al", "Ni", "Ni", "Ni", "Ni", "Ni", "Ni", "Ni", "Ni", "Ni", "Ni", "Ni", "Ni", "Al", "Al", "Al", "Al", "Al", "Ni", "N", "N", "N", "N", "N", "N", "N", "N", "Ga", "Ga", "Ga", "Ga", "Ga", "Ga", "Ga", "Ga", "N", "N", "N", "N", "N", "N", "N", "N", "Al", "Al", "Al", "Al", "Al", "Al", "Al", "Al", "N", "N", "N", "N", "N", "N", "N", "N", "Ga", "Ga", "Ga", "Ga", "Ga", "Ga", "Ga", "Ga", "N", "N", "N", "N", "N", "N", "N", "N", "Al", "Al", "Al", "Al", "Al", "Al", "Al", "Al", "N", "N", "N", "N", "N", "N", "N", "N", "Ga", "Ga", "Ga", "Ga", "Ga", "Ga", "Ga", "Ga", "N", "N", "N", "N", "N", "N", "N", "N", "Al", "Al", "Al", "Al", "Al", "Al", "Al", "Al", "N", "N", "N", "N", "N", "N", "N", "N", "Ga", "Ga", "Ga", "Ga", "Ga", "Ga", "Ga", "Ga", "Al", "N", "N", "N", "N", "N", "N", "N", "N", "Al", "Al", "Al", "Al", "Al", "Al", "Al", "Al", "N", "N", "N", "N", "N", "N", "N", "Ga", "Ga", "Ga", "Ga", "Ga", "N", "Ga", "Ga", "Al", "Ni", "Al", "Al", "Al", "Ga", "Al", "Ni", "Ni", "Ni", "Ni", "Ni", "Ni", "Ni", "Ni", "Ni", "Ni", "Ni", "Al", "Al", "Al", "Al", "Al", "Al", "Ni", "Al", "Ni", "Al", "Ni", "Al", "Ni", "Al", "Ni", "Al", "Ni", "Al", "Ni", "Al", "Ni", "Al", "Ni", "Al", "Ni", "Al", "Ni", "Al", "Ni", "Al", "Ni", "Al", "Ni", "Al", "Ni", "Al", "Ni", "Al", "Ni", "Al", "Ni", "Al"], "cartesian_positions_angstrom": [[-1.585, 2.98, -14.634], [-9.966, 0.258, -14.667], [-5.786, 0.262, -14.659], [-9.957, 3.018, -14.551], [-5.792, 3.016, -14.543], [-1.583, 0.297, -14.472], [-7.872, 4.367, -14.502], [-7.878, 1.613, -14.496], [-12.073, 4.344, -14.356], [-12.068, 1.636, -14.351], [-3.682, 4.346, -14.354], [-3.676, 1.635, -14.35], [-9.928, 1.516, -12.75], [-5.817, 1.516, -12.743], [-1.581, 4.21, -12.674], [-9.932, 4.542, -12.63], [-5.808, 4.547, -12.618], [-1.576, 1.878, -12.511], [-7.871, 2.954, -12.405], [-11.766, 2.975, -12.32], [-12.229, 0.241, -12.336], [-3.974, 2.975, -12.32], [-3.509, 0.242, -12.334], [-7.876, 0.274, -12.346], [-6.306, 5.431, -10.606], [-9.419, 5.433, -10.604], [-1.573, 2.69, -10.546], [-11.102, 2.74, -10.506], [-4.626, 2.739, -10.504], [-7.865, 2.751, -10.502], [-3.184, 0.024, -10.461], [-12.544, 0.024, -10.461], [-6.261, 1.811, -9.944], [-9.468, 1.812, -9.944], [-1.573, 4.53, -9.907], [-10.968, 4.553, -9.839], [-4.758, 4.552, -9.837], [-7.863, 4.561, -9.853], [-3.106, 1.82, -9.77], [-0.04, 1.82, -9.769], [-9.446, 1.816, -7.944], [-6.282, 1.815, -7.944], [-1.573, 4.534, -7.916], [-10.998, 4.542, -7.882], [-4.73, 4.541, -7.88], [-7.864, 4.55, -7.893], [-3.137, 1.816, -7.839], [-0.009, 1.816, -7.839], [-7.864, 2.72, -7.359], [-0.002, 5.437, -7.311], [-3.144, 5.437, -7.31], [-4.73, 2.723, -7.314], [-9.432, 0.013, -7.32], [-10.998, 2.723, -7.315], [-6.295, 0.012, -7.32], [-1.573, 2.735, -7.282], [-9.435, 0.005, -5.428], [-11.002, 2.724, -5.423], [-6.292, 5.453, -5.427], [-7.864, 2.723, -5.451], [-3.145, 5.443, -5.42], [-4.725, 2.723, -5.423], [-0.001, -0.005, -5.421], [-1.573, 2.728, -5.402], [-11.005, 4.54, -4.758], [-12.577, 1.814, -4.757], [-7.864, 4.537, -4.767], [-9.43, 1.818, -4.759], [-4.722, 4.54, -4.758], [-6.298, 1.818, -4.759], [-1.573, 4.542, -4.747], [-3.151, 1.814, -4.757], [-11.009, 4.54, -2.798], [-12.582, 1.816, -2.798], [-7.864, 4.54, -2.798], [-9.436, 1.816, -2.798], [-4.718, 4.54, -2.798], [-6.291, 1.816, -2.798], [-1.573, 4.54, -2.798], [-3.145, 1.816, -2.798], [-9.436, 0.0, -2.226], [-11.009, 2.724, -2.226], [-6.291, 5.448, -2.226], [-7.864, 2.724, -2.226], [-3.145, 5.448, -2.226], [-4.718, 2.724, -2.226], [0.0, 0.0, -2.226], [-1.573, 2.724, -2.226], [-9.436, 0.0, -0.334], [-11.009, 2.724, -0.334], [-6.291, 5.448, -0.334], [-7.864, 2.724, -0.334], [-3.145, 5.448, -0.334], [-4.718, 2.724, -0.334], [0.0, 0.0, -0.334], [-1.573, 2.724, -0.334], [-11.009, 4.54, 0.334], [-12.582, 1.816, 0.334], [-7.864, 4.54, 0.334], [-9.436, 1.816, 0.334], [-4.718, 4.54, 0.334], [-6.291, 1.816, 0.334], [-1.573, 4.54, 0.334], [-3.145, 1.816, 0.334], [-11.009, 4.54, 2.3], [-12.582, 1.816, 2.3], [-7.864, 4.54, 2.3], [-9.436, 1.816, 2.3], [-4.718, 4.54, 2.3], [-6.291, 1.816, 2.3], [-1.573, 4.54, 2.3], [-3.145, 1.816, 2.3], [-9.436, 0.0, 2.872], [-11.009, 2.724, 2.872], [-6.291, 5.448, 2.872], [-7.864, 2.724, 2.872], [-3.145, 5.448, 2.872], [-4.718, 2.724, 2.872], [0.0, 0.0, 2.872], [-1.573, 2.724, 2.872], [-9.436, -0.001, 4.763], [-11.008, 2.724, 4.766], [-6.292, 5.447, 4.763], [-7.864, 2.724, 4.766], [-3.146, 5.448, 4.765], [-4.72, 2.722, 4.76], [0.001, -0.001, 4.762], [-1.572, 2.722, 4.76], [-11.008, 4.542, 5.43], [-12.584, 1.814, 5.429], [-7.864, 4.542, 5.431], [-9.436, 1.813, 5.431], [-4.72, 4.536, 5.428], [-6.289, 1.814, 5.431], [-1.572, 4.536, 5.427], [-3.146, 1.819, 5.428], [-9.436, 5.438, 7.982], [-3.146, 1.823, 7.385], [-6.29, 1.812, 7.39], [-0.001, 1.813, 7.387], [-11.008, 4.544, 7.391], [-7.864, 4.543, 7.393], [-1.571, 4.533, 7.383], [-4.721, 4.532, 7.385], [-9.436, 1.81, 7.394], [-3.146, 0.003, 7.938], [-1.571, 2.718, 7.977], [-4.721, 2.718, 7.979], [-0.006, -0.003, 7.969], [-6.286, -0.003, 7.974], [-11.015, 2.728, 7.952], [-7.858, 2.728, 7.955], [-9.437, 1.829, 10.389], [-3.147, 0.019, 9.806], [-10.97, 2.726, 9.839], [-7.904, 2.725, 9.842], [-12.598, -0.01, 9.86], [-6.275, -0.01, 9.866], [-1.556, 2.708, 9.875], [-4.737, 2.707, 9.878], [-4.671, 4.534, 10.54], [-1.62, 4.535, 10.535], [-12.533, 1.808, 10.572], [-6.34, 1.808, 10.58], [-3.146, 1.806, 10.614], [-9.436, 0.029, 9.895], [-7.841, 4.54, 10.611], [-11.032, 4.542, 10.607], [-9.435, 0.337, 12.991], [-3.147, 4.434, 12.785], [-5.239, 3.071, 12.99], [-1.053, 3.071, 12.971], [-1.044, 0.344, 12.992], [-9.435, 3.053, 12.982], [-5.248, 0.344, 13.013], [-11.564, 1.701, 12.901], [-7.306, 1.702, 12.912], [-3.147, 1.713, 13.04], [-7.378, 4.428, 13.025], [-11.494, 4.429, 13.018], [-9.434, 1.698, 15.08], [-9.434, 4.426, 15.08], [-5.295, 4.427, 15.074], [-0.996, 4.427, 15.043], [-1.095, 1.708, 15.042], [-5.2, 1.71, 15.073], [-3.147, 3.1, 14.991], [-3.148, 0.314, 14.994], [-11.53, 0.356, 15.015], [-7.339, 0.356, 15.026], [-11.532, 3.049, 15.02], [-7.338, 3.049, 15.034], [-3.147, 4.427, 17.067], [-5.242, 0.34, 17.125], [-11.521, 4.426, 17.079], [-1.049, 0.34, 17.082], [-7.349, 4.429, 17.095], [-9.433, 0.344, 17.126], [-3.146, 1.704, 17.062], [-5.244, 3.068, 17.128], [-11.54, 1.703, 17.084], [-1.048, 3.068, 17.089], [-7.325, 1.7, 17.1], [-9.433, 3.06, 17.13], [-1.046, 4.43, 19.143], [-3.144, 0.339, 19.109], [-9.438, 4.428, 19.196], [-11.531, 0.34, 19.122], [-5.236, 4.428, 19.206], [-7.337, 0.342, 19.161], [-1.049, 1.7, 19.138], [-3.146, 3.068, 19.118], [-9.44, 1.702, 19.211], [-11.529, 3.065, 19.129], [-5.235, 1.703, 19.2], [-7.338, 3.063, 19.144], [-11.534, 4.438, 21.155], [-1.043, 0.34, 21.228], [-7.335, 4.408, 21.177], [-9.433, 0.339, 21.282], [-3.134, 4.439, 21.156], [-5.234, 0.34, 21.28], [-11.534, 1.691, 21.156], [-1.043, 3.064, 21.189], [-7.333, 1.721, 21.192], [-9.426, 3.066, 21.286], [-3.131, 1.692, 21.135], [-5.241, 3.065, 21.285]]}}, {"contact_face": "(110)", "contact_strains_percent": [-2.9, -4.9], "area_angstrom2": 42.8, "formula": "Al47Ga25N45Ni26", "electron_barrier_eV": 2.17, "hole_barrier_eV": 2.01, "interface_energy_J_per_m2": 1.78, "rough_electron_barrier_at_the_opposite_face_eV": 1.85, "k_mesh": [6, 4, 1], "largest_force_eV_per_angstrom": 0.101, "relaxation_settled": true, "thickest_mixed_layer_angstrom": 0.1, "contact_atoms": 53, "contact_atoms_over_3.6_angstrom_from_the_semiconductors": 36, "structure_from_the_learned_potential": {"lattice_angstrom": [[0.0, 5.448, 0.0], [-7.864, -2.724, 0.0], [3.156, 2.384, 37.729]], "species": ["Al", "Al", "Al", "Al", "Ni", "Ni", "Ni", "Ni", "Ni", "Ni", "Al", "Al", "Al", "N", "N", "N", "N", "N", "Ga", "Ga", "Ga", "Ga", "Ga", "N", "N", "N", "N", "N", "Al", "Al", "Al", "Al", "Al", "N", "N", "N", "N", "N", "Ga", "Ga", "Ga", "Ga", "Ga", "N", "N", "N", "N", "N", "Al", "Al", "Al", "Al", "Al", "N", "N", "N", "N", "N", "Ga", "Ga", "Ga", "Ga", "Ga", "N", "N", "N", "N", "N", "Al", "Al", "Al", "Al", "Al", "N", "N", "N", "N", "N", "Ga", "Ga", "Ga", "Ga", "Ga", "N", "N", "N", "N", "N", "Al", "Al", "Al", "Al", "Al", "Al", "N", "N", "N", "N", "N", "Ga", "Ga", "Ga", "Ga", "Al", "Ga", "Al", "Al", "Ni", "Ni", "Ni", "Ni", "Ni", "Ni", "Ni", "Ni", "Al", "Al", "Al", "Al", "Ni", "Al", "Ni", "Al", "Ni", "Al", "Ni", "Al", "Ni", "Al", "Ni", "Al", "Ni", "Al", "Ni", "Al", "Ni", "Al", "Ni", "Al", "Ni", "Al", "Ni", "Al"], "cartesian_positions_angstrom": [[-5.093, 3.433, -14.329], [-1.202, 3.432, -14.331], [-5.079, 0.647, -14.357], [-1.213, 0.647, -14.357], [-3.147, -0.711, -14.499], [-3.147, 2.03, -14.31], [-7.132, -0.754, -14.214], [-7.027, 1.968, -14.215], [-5.059, 2.174, -12.394], [-1.23, 2.175, -12.395], [-3.145, 0.43, -12.412], [-6.716, 0.411, -12.255], [-7.44, -2.314, -12.257], [-3.146, 0.014, -10.6], [-4.734, 2.701, -10.558], [-1.556, 2.702, -10.559], [-6.327, 0.02, -10.473], [-7.828, -2.704, -10.474], [-4.718, -0.924, -9.934], [-1.572, 4.525, -9.935], [-3.145, 1.846, -9.875], [-6.258, 1.836, -9.765], [-0.033, 1.836, -9.765], [-4.715, -0.911, -7.948], [-1.575, 4.537, -7.948], [-3.145, 1.817, -7.918], [-0.0, 1.814, -7.849], [-6.289, 1.814, -7.848], [-3.145, -0.003, -7.345], [-1.583, 2.733, -7.312], [-4.708, 2.733, -7.312], [-0.015, 5.438, -7.3], [-6.275, -0.01, -7.3], [-6.285, -0.004, -5.421], [-3.146, 0.0, -5.451], [-4.715, 2.729, -5.429], [-0.008, -0.004, -5.421], [-1.578, 2.729, -5.43], [-7.866, -0.907, -4.756], [-4.712, -0.906, -4.752], [-6.29, 1.817, -4.756], [-1.58, 4.542, -4.752], [-3.146, 1.814, -4.758], [-7.864, -0.908, -2.798], [-4.718, -0.908, -2.798], [-6.291, 1.816, -2.798], [-1.573, 4.54, -2.798], [-3.145, 1.816, -2.798], [-6.291, 0.0, -2.226], [-3.145, 0.0, -2.226], [-4.718, 2.724, -2.226], [0.0, 0.0, -2.226], [-1.573, 2.724, -2.226], [-6.291, 0.0, -0.334], [-3.145, 0.0, -0.334], [-4.718, 2.724, -0.334], [0.0, 0.0, -0.334], [-1.573, 2.724, -0.334], [-7.864, -0.908, 0.334], [-4.718, -0.908, 0.334], [-6.291, 1.816, 0.334], [-1.573, 4.54, 0.334], [-3.145, 1.816, 0.334], [-7.864, -0.908, 2.3], [-4.718, -0.908, 2.3], [-6.291, 1.816, 2.3], [-1.573, 4.54, 2.3], [-3.145, 1.816, 2.3], [-6.291, 0.0, 2.872], [-3.145, 0.0, 2.872], [-4.718, 2.724, 2.872], [0.0, 0.0, 2.872], [-1.573, 2.724, 2.872], [-6.292, 0.002, 4.773], [-3.147, -0.0, 4.769], [-4.719, 2.724, 4.769], [-0.001, 0.002, 4.768], [-1.573, 2.726, 4.773], [-7.864, -0.91, 5.428], [-4.718, -0.909, 5.425], [-6.292, 1.821, 5.426], [-1.573, 4.545, 5.426], [-3.147, 1.815, 5.425], [-1.573, 4.547, 7.398], [-6.291, 1.822, 7.398], [-3.145, 1.813, 7.395], [-4.719, -0.911, 7.396], [-7.864, -0.914, 7.403], [-1.577, 2.733, 7.939], [-6.288, 0.008, 7.94], [-7.864, 2.715, 7.973], [-4.713, 2.721, 7.965], [-3.152, -0.003, 7.965], [-7.866, -0.896, 10.369], [-1.535, 2.73, 9.838], [-6.333, 0.005, 9.839], [-4.692, 2.708, 9.872], [-3.177, -0.015, 9.871], [-7.866, 2.748, 9.904], [-3.09, 1.806, 10.535], [-4.778, -0.918, 10.536], [-6.265, 1.815, 10.599], [-1.605, 4.539, 10.602], [-7.856, -2.423, 12.962], [-7.857, 0.306, 12.968], [-3.918, 0.316, 12.994], [-3.93, 3.041, 12.996], [-1.983, 1.668, 12.937], [-5.866, -1.054, 12.941], [-5.918, 1.681, 13.058], [-1.93, 4.406, 13.06], [-7.855, -1.058, 15.09], [-3.943, 1.672, 15.12], [-7.855, 1.673, 15.096], [-3.903, -1.052, 15.12], [-5.887, 3.045, 15.074], [-1.959, 0.322, 15.074], [-1.959, 3.023, 15.08], [-5.886, 0.299, 15.08], [-1.954, 4.395, 17.159], [-7.854, 0.308, 17.145], [-5.883, -1.054, 17.156], [-3.923, 3.033, 17.195], [-1.961, 1.67, 17.155], [-7.854, -2.415, 17.146], [-5.891, 1.671, 17.158], [-3.922, 0.309, 17.195], [-3.932, -1.054, 19.292], [-1.96, 3.034, 19.232], [-7.854, -1.052, 19.188], [-5.885, 3.03, 19.231], [-3.913, 1.67, 19.293], [-1.959, 0.306, 19.232], [-7.854, 1.668, 19.21], [-5.885, 0.31, 19.231], [-5.895, -1.057, 21.295], [-3.919, 3.023, 21.375], [-1.95, 1.666, 21.295], [-7.854, -2.432, 21.26], [-5.876, 1.671, 21.303], [-3.926, 0.3, 21.376], [-1.969, 4.395, 21.305], [-7.854, 0.326, 21.274]]}, "structure_relaxed_in_r2scan": {"lattice_angstrom": [[0.0, 5.448, 0.0], [-7.864, -2.724, 0.0], [3.177, 2.397, 37.766]], "species": ["Al", "Al", "Al", "Al", "Ni", "Ni", "Ni", "Ni", "Ni", "Ni", "Al", "Al", "Al", "N", "N", "N", "N", "N", "Ga", "Ga", "Ga", "Ga", "Ga", "N", "N", "N", "N", "N", "Al", "Al", "Al", "Al", "Al", "N", "N", "N", "N", "N", "Ga", "Ga", "Ga", "Ga", "Ga", "N", "N", "N", "N", "N", "Al", "Al", "Al", "Al", "Al", "N", "N", "N", "N", "N", "Ga", "Ga", "Ga", "Ga", "Ga", "N", "N", "N", "N", "N", "Al", "Al", "Al", "Al", "Al", "N", "N", "N", "N", "N", "Ga", "Ga", "Ga", "Ga", "Ga", "N", "N", "N", "N", "N", "Al", "Al", "Al", "Al", "Al", "Al", "N", "N", "N", "N", "N", "Ga", "Ga", "Ga", "Ga", "Al", "Ga", "Al", "Al", "Ni", "Ni", "Ni", "Ni", "Ni", "Ni", "Ni", "Ni", "Al", "Al", "Al", "Al", "Ni", "Al", "Ni", "Al", "Ni", "Al", "Ni", "Al", "Ni", "Al", "Ni", "Al", "Ni", "Al", "Ni", "Al", "Ni", "Al", "Ni", "Al", "Ni", "Al", "Ni", "Al"], "cartesian_positions_angstrom": [[-5.107, 3.406, -14.376], [-1.198, 3.408, -14.377], [-5.083, 0.639, -14.37], [-1.214, 0.64, -14.373], [-3.15, -0.732, -14.496], [-3.152, 2.02, -14.323], [-7.115, -0.768, -14.218], [-7.046, 1.951, -14.212], [-5.019, 2.2, -12.393], [-1.272, 2.202, -12.394], [-3.143, 0.449, -12.413], [-6.702, 0.42, -12.254], [-7.456, -2.302, -12.255], [-3.144, 0.016, -10.592], [-4.737, 2.702, -10.521], [-1.551, 2.702, -10.521], [-6.328, 0.023, -10.462], [-7.825, -2.701, -10.462], [-4.719, -0.92, -9.941], [-1.57, 4.528, -9.941], [-3.144, 1.852, -9.88], [-6.26, 1.838, -9.767], [-0.029, 1.838, -9.767], [-4.715, -0.906, -7.936], [-1.575, 4.541, -7.936], [-3.145, 1.817, -7.902], [0.001, 1.815, -7.835], [-6.291, 1.816, -7.836], [-3.145, -0.001, -7.346], [-1.582, 2.735, -7.318], [-4.708, 2.735, -7.319], [-0.015, 5.44, -7.302], [-6.275, -0.008, -7.302], [-6.284, -0.004, -5.412], [-3.145, 0.0, -5.44], [-4.714, 2.729, -5.423], [-0.006, -0.004, -5.412], [-1.576, 2.729, -5.423], [-7.865, -0.907, -4.761], [-4.711, -0.907, -4.756], [-6.289, 1.817, -4.761], [-1.579, 4.541, -4.756], [-3.145, 1.814, -4.764], [-7.864, -0.908, -2.798], [-4.718, -0.908, -2.798], [-6.291, 1.816, -2.798], [-1.573, 4.54, -2.798], [-3.145, 1.816, -2.798], [-6.291, 0.0, -2.226], [-3.145, 0.0, -2.226], [-4.718, 2.724, -2.226], [0.0, 0.0, -2.226], [-1.573, 2.724, -2.226], [-6.291, 0.0, -0.334], [-3.145, 0.0, -0.334], [-4.718, 2.724, -0.334], [0.0, 0.0, -0.334], [-1.573, 2.724, -0.334], [-7.864, -0.908, 0.334], [-4.718, -0.908, 0.334], [-6.291, 1.816, 0.334], [-1.573, 4.54, 0.334], [-3.145, 1.816, 0.334], [-7.864, -0.908, 2.3], [-4.718, -0.908, 2.3], [-6.291, 1.816, 2.3], [-1.573, 4.54, 2.3], [-3.145, 1.816, 2.3], [-6.291, 0.0, 2.872], [-3.145, 0.0, 2.872], [-4.718, 2.724, 2.872], [0.0, 0.0, 2.872], [-1.573, 2.724, 2.872], [-6.292, -0.0, 4.765], [-3.148, -0.002, 4.762], [-4.719, 2.722, 4.762], [-0.002, -0.002, 4.761], [-1.575, 2.724, 4.765], [-7.866, -0.913, 5.43], [-4.719, -0.912, 5.432], [-6.292, 1.818, 5.433], [-1.575, 4.542, 5.433], [-3.149, 1.812, 5.432], [-1.579, 4.544, 7.392], [-6.293, 1.819, 7.392], [-3.15, 1.809, 7.389], [-4.722, -0.915, 7.389], [-7.868, -0.916, 7.387], [-1.58, 2.728, 7.951], [-6.292, 0.003, 7.952], [-7.868, 2.713, 7.984], [-4.716, 2.718, 7.982], [-3.157, -0.006, 7.983], [-7.871, -0.901, 10.391], [-1.535, 2.726, 9.83], [-6.341, 0.001, 9.832], [-4.693, 2.705, 9.873], [-3.183, -0.019, 9.874], [-7.869, 2.748, 9.89], [-3.088, 1.804, 10.569], [-4.788, -0.921, 10.571], [-6.271, 1.811, 10.617], [-1.604, 4.537, 10.62], [-7.858, -2.413, 12.952], [-7.86, 0.304, 12.953], [-3.922, 0.313, 13.008], [-3.932, 3.038, 13.01], [-1.986, 1.67, 12.88], [-5.868, -1.05, 12.89], [-5.921, 1.679, 13.05], [-1.935, 4.405, 13.052], [-7.858, -1.057, 15.069], [-3.965, 1.674, 15.121], [-7.858, 1.674, 15.065], [-3.885, -1.051, 15.123], [-5.889, 3.054, 15.051], [-1.963, 0.329, 15.054], [-1.963, 3.017, 15.058], [-5.887, 0.291, 15.058], [-1.948, 4.394, 17.158], [-7.852, 0.307, 17.126], [-5.88, -1.055, 17.163], [-3.921, 3.034, 17.192], [-1.959, 1.673, 17.17], [-7.854, -2.412, 17.124], [-5.897, 1.673, 17.151], [-3.922, 0.311, 17.193], [-3.93, -1.049, 19.292], [-1.955, 3.037, 19.239], [-7.849, -1.05, 19.186], [-5.882, 3.031, 19.235], [-3.907, 1.671, 19.295], [-1.953, 0.307, 19.24], [-7.851, 1.673, 19.168], [-5.883, 0.313, 19.234], [-5.891, -1.052, 21.308], [-3.914, 3.028, 21.39], [-1.943, 1.673, 21.317], [-7.846, -2.43, 21.268], [-5.867, 1.67, 21.32], [-3.913, 0.3, 21.391], [-1.956, 4.393, 21.318], [-7.845, 0.324, 21.285]]}}], "run_times": ["structure search with the learned potential PET-MAD, 7 runs (111 to 228 atoms): 666 to 2,402 s each on 16 vCPUs (AMD EPYC).", "r²SCAN relaxation in our DFT code, 4 runs (143 to 228 atoms): 282 to 723 s each on 16 vCPUs (AMD EPYC).", "r²SCAN single point in our DFT code (205 atoms): 1,893 s on 16 vCPUs (AMD EPYC).", "r²SCAN single point in our DFT code, 3 runs (143 to 228 atoms): 195 to 297 s each on 16 vCPUs (AMD EPYC)."]}